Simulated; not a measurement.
{"formula": "Cr2Fe3Ge2", "space_group": "R3m", "property": "electric field gradients and quadrupole couplings", "method": {"name": "r²SCAN", "program": "dft", "known_error": "In our tests on 74 crystals, none a known magnet or with a U, 83 quadrupole couplings lay typically 10% from the measured ones, but small ones can be far off, and in four salts with nearly degenerate d orbitals Fe's Mössbauer splittings were mostly 1.6 to 3 times too large."}, "notes": ["The gradients are for atoms at rest. Vzz is the tensor's principal value of largest size. A coupling is the size of eQVzz/h, for the isotope's tabulated quadrupole moment Q (Stone, IAEA, INDC(NDS)-0833, 2021). A site's number counts its element's sites in the structure's order.", "The gradients are those of the magnetic state, whose order, uneven filling of the orbitals or slight distortion can give a site a gradient or an asymmetry that the structure's symmetry forbids. Where it makes a site's atoms differ, the largest is given. An NQR line leaves out the hyperfine field of that order, which would split it.", "The remaining notes are on the crystal's structure and ground state.", "r²SCAN puts the magnetic metals Cr, Fe and Co too low in energy beside many of their compounds, so one that has been made can seem unstable, most of all where that element is among its competing phases.", "r²SCAN can give a metal moments that are too large, or that the real one lacks, and can choose the wrong order."], "caution": "The crystal's structure or ground state is in some doubt; see the notes after the results.", "values": {"sites": {"Cr1": {"Vzz_1e21_V_per_m2": -1.85, "asymmetry": 0.0, "Vzz_axis": "along c (towards a neighbouring Fe)", "isotope": "53Cr", "quadrupole_coupling_size_MHz": 6.71, "highest_NQR_line_MHz": 3.35}, "Cr2": {"Vzz_1e21_V_per_m2": 0.75, "asymmetry": 0.0, "Vzz_axis": "along c (towards a neighbouring Fe)", "isotope": "53Cr", "quadrupole_coupling_size_MHz": 2.71, "highest_NQR_line_MHz": 1.35}, "Fe1": {"Vzz_1e21_V_per_m2": 0.29, "asymmetry": 0.0}, "Fe2": {"Vzz_1e21_V_per_m2": 5.49, "asymmetry": 0.0}, "Fe3": {"Vzz_1e21_V_per_m2": 1.52, "asymmetry": 0.0}, "Ge1": {"Vzz_1e21_V_per_m2": 5.08, "asymmetry": 0.0, "isotope": "73Ge", "quadrupole_coupling_size_MHz": 24.1, "highest_NQR_line_MHz": 4.02}, "Ge2": {"Vzz_1e21_V_per_m2": 6.14, "asymmetry": 0.0, "isotope": "73Ge", "quadrupole_coupling_size_MHz": 29.1, "highest_NQR_line_MHz": 4.85}}}, "structure": {"cell": {"a": 4.092, "c": 19.329}, "sites": [["Cr", "3a", 0, 0, 0], ["Cr", "3a", 0, 0, 0.4382], ["Fe", "3a", 0, 0, 0.1406], ["Fe", "3a", 0, 0, 0.5716], ["Fe", "3a", 0, 0, 0.8602], ["Ge", "3a", 0, 0, 0.2665], ["Ge", "3a", 0, 0, 0.7252]], "relaxed_in": "r²SCAN", "starting_structure": "a calculated one from the Open Quantum Materials Database"}, "ground_state": {"method": "r²SCAN", "program": "dft", "energy_above_hull_meV_per_atom": 83, "magnetic_order": "ferrimagnetic", "kind_of_order_is_decided_in_this_method": false}, "notes_on_the_results": {"notes": ["By Löwdin's projections, Cr1's d orbitals hold 5.12 electrons, and dxy + dx²−y² − (dxz + dyz)/2 − dz² is −0.03, with z along the axis of Vzz; Cr2's d orbitals hold 5.09 electrons, and dxy + dx²−y² − (dxz + dyz)/2 − dz² is +0.07, with z along the axis of Vzz. These counts move charge from anions to cations, so they compare only between sites with like neighbours, and to about 0.03 electron. A positive imbalance makes Vzz more positive, but uneven p orbitals, which aren't counted, often outweigh it.", "At Fe1, Fe2, Fe3, Ge1 and Ge2, a coarser mesh of k-points may change the gradient by up to a quarter, or by 0.04 × 10²¹ V/m² where it is small.", "The remaining notes are on the crystal's structure and ground state.", "The crystal's relaxation moved far from the starting structure.", "The magnetic order is undecided, since the lowest states are too close to rank with confidence."]}, "run_times": {"this_property": ["r²SCAN single point with electric field gradients, 2 runs (7 atoms, spin-polarised): 64 s (2,048 k-points) and 2.4 min (5,324 k-points) on 16 vCPUs (AMD EPYC).", "r²SCAN single point (7 atoms, 864 k-points, spin-polarised): 2.2 min on 4 vCPUs (AMD EPYC).", "Together these used 65 vCPU-minutes."]}}